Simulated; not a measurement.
{"material": "Fm-3m InTe(111) on Ccce AuSn₄(001)", "family": "joints between two conductors", "design": {"substrate": "AuSn4", "film": "InTe", "fit": 1}, "method": "One abrupt interface between two stoichiometric slabs in vacuum, at 0 K, with the film strained to the substrate. Indices are on the axes of each space group's standard setting. Each crystal was relaxed beforehand in r²SCAN+rVV10 in VASP. The learned potential PET-MAD ranked its faces and endings, and with D3 chose the arrangement, and but for magnetic metals and some other magnets set the film's thinning and inner displacements and each slab's far face, which DFT holds as they are. r²SCAN+rVV10 in our DFT code (PAW, 480 eV, dipole correction) relaxed up to 6 Å on each side of the interface, and the same atoms of each slab alone, for up to three pairs of endings. The values are those of the pair with the highest work of separation less the cost of its two cuts, which is the potential's less what the bare slabs gain in DFT.", "check_against_measurements": {"summary": "The works were compared with published values for 30 pairs. The 6 pairs of solid elements, whose values rest on estimated surface energies, were 0.27 J/m² off (root mean square), but the 24 of a metal on a carbide, nitride or boride, mostly measured as liquid drops and then raised by 28% (the median by which the solid metals' calculated surface energies exceed their liquids' measured surface tensions), were 1.3 J/m² too high on average, and their differences hardly beat predicting none (1.15 against 1.26 J/m²). The work functions of 41 faces, nearly all of elements, were 0.31 eV off, and 0.11 eV too low on average. Works between other compounds, and the distance, are unchecked. About a fifth of the library was added after this comparison: most of its magnets, ordered alloys and semimetals, every crystal of over 24 atoms, and those with Pr, Nd or a noble gas.", "properties": {"work of separation": {"bar": "missed, with an error in a change of 1.18 J/m², against a bar of 0.45 and 1.44 for predicting no change", "least_change_taken_as_resolved": "1.45 J/m²"}, "contact potential": {"bar": "missed, with an error in a change of 0.41 eV, against a bar of 0.30 and 0.82 for predicting no change", "least_change_taken_as_resolved": "0.45 eV"}}}, "warnings": ["Nothing tests how far the two crystals would react in time, or whether this interface could be grown. Other faces, endings or oxygen contents can give very different values."], "substrate": {"formula": "AuSn4", "space_group": "Ccce", "lattice_lengths_A": [6.533, 11.803, 6.516], "face": "(001)", "cells_in_the_ending": 1, "outer_planes_before_relaxing": "Sn₂, Au at 1.1 Å, Sn₂ at 2.2 Å", "on_the_relaxed_bare_face": "each element's outermost atom lies at a depth of 0.0 Å for Sn and 1.4 Å for Au", "bare_work_function_eV": 4.35}, "film": {"formula": "InTe", "space_group": "Fm-3m", "lattice_lengths_A": [6.197, 6.197, 6.197], "face": "(111)", "cells_in_the_ending": 1, "outer_planes_before_relaxing": "In, Te at 1.8 Å", "on_the_relaxed_bare_face": "each element's outermost atom lies at a depth of 0.0 Å for In and 1.9 Å for Te", "note": "The lattice lengths are the unstrained crystal's, and the bare levels the strained film's.", "bare_work_function_eV": 4.2}, "fit": "7 cells of InTe(111) on 3 of AuSn₄(001), with [3-1-2] along [310], in 115.7 Å² and 116 atoms; the film is strained by +1.8% and −2.4% in the plane and +0.5% along its normal", "values": {"work_of_separation_J_per_m2": 0.79, "shortest_distance_across_A": 2.79, "contact_potential_eV": -0.15}, "standard_errors": {}, "definitions": {"work_of_separation_J_per_m2": "The energy to part the interface into two relaxed slabs, with the film still strained.", "shortest_distance_across_A": "The shortest distance between an atom of the substrate and one of the film.", "contact_potential_eV": "The film's work function less the substrate's, on the bare faces that join."}, "search": ["the learned potential PET-MAD, with D3's dispersion, relaxed 32 placings of 2 pairs of endings, and has a work of separation of 0.75 J/m² for this one", "AuSn₄ ends, before relaxing and in one cell of its face, in Sn₂, Au at 1.1 Å, Sn₂ at 2.2 Å", "InTe ends, before relaxing and in one cell of its face, in In, Te at 1.8 Å"], "other_endings": ["in the same DFT with InTe ending in Te, In at 1.8 Å, which ranks 0.27 J/m² behind: contact potential +0.65 eV and work of separation 0.54 J/m², with a bare work function of 4.99 eV for InTe and Te–Sn nearest across (its joined cell's furthest atom, of Sn, moved 0.68 Å)"], "bonding": "shortest distance across 2.79 Å (In–Sn, the film's atom first); contacts within 1.17 times their covalent radii and 0.7 Å of both atoms' shortest: In–Sn 6.9 per nm² at 2.79–3.24 Å, In–Au 0.9 per nm² at 2.90 Å", "structure": {"cell_A": [[9.799, 5.901, 0.0], [-9.799, 5.901, 0.0], [0.0, 0.0, 40.32]], "symbols": "Sn Sn Au Sn Sn Sn Sn Au Sn Sn Sn Sn Au Sn Sn Sn Sn Au Sn Sn Sn Sn Au Sn Sn Sn Sn Au Sn Sn Sn Sn Au Sn Sn Sn Sn Au Sn Sn Sn Sn Au Sn Sn Sn Sn Au Sn Sn Sn Sn Au Sn Sn Sn Sn Au Sn Sn Te In Te In Te In Te In Te In Te In Te In Te In Te In Te In Te In Te In Te In Te In Te In Te In Te In Te In Te In Te In Te In Te In Te In Te In Te In Te In Te In Te In", "substrate_atoms": 60, "positions_from_the_learned_potential_A": [[2.02, 7.29, 7.01], [1.27, 10.41, 7.02], [0.0, 5.91, 8.24], [-2.24, 7.46, 8.93], [-4.28, 4.35, 8.93], [1.18, 7.48, 10.2], [2.09, 10.23, 10.19], [-3.27, 5.9, 11.21], [-1.07, 7.45, 12.28], [-5.46, 4.36, 12.28], [2.2, 7.45, 13.38], [1.07, 10.26, 13.38], [0.05, 5.91, 14.49], [-2.1, 7.47, 15.42], [-4.42, 4.25, 15.35], [1.03, 7.4, 16.83], [2.18, 10.21, 16.74], [-3.29, 5.86, 17.35], [-1.33, 7.29, 18.65], [-5.28, 4.4, 18.49], [-4.52, 7.29, 7.01], [4.53, 4.51, 7.02], [-6.53, 5.91, 8.24], [1.02, 1.56, 8.93], [-1.02, 10.26, 8.93], [-5.36, 7.48, 10.2], [5.36, 4.33, 10.19], [-0.0, 0.0, 11.21], [2.2, 1.55, 12.28], [-2.2, 10.26, 12.28], [-4.33, 7.45, 13.38], [4.33, 4.36, 13.38], [-6.53, 5.91, 14.54], [1.16, 1.64, 15.35], [-1.16, 10.23, 15.43], [-5.47, 7.5, 16.79], [5.54, 4.4, 16.92], [0.02, 0.05, 17.34], [1.97, 1.53, 18.53], [-1.84, 10.38, 18.73], [-1.25, 1.39, 7.01], [-2.0, 4.51, 7.02], [6.54, 5.91, 8.24], [4.29, 7.46, 8.93], [2.25, 4.35, 8.93], [-2.09, 1.58, 10.2], [-1.17, 4.33, 10.19], [3.27, 5.9, 11.21], [5.46, 7.45, 12.28], [1.07, 4.36, 12.28], [-1.07, 1.55, 13.38], [-2.2, 4.36, 13.38], [6.49, 5.88, 14.5], [4.35, 7.4, 15.52], [2.21, 4.39, 15.53], [-2.23, 1.55, 16.68], [-1.09, 4.34, 16.61], [3.27, 5.9, 17.71], [5.37, 7.5, 18.67], [1.08, 4.33, 18.63], [-1.56, 7.63, 33.31], [-3.91, 8.52, 31.92], [-3.27, 5.68, 29.79], [-1.43, 7.41, 28.12], [-3.77, 8.25, 26.32], [-3.25, 5.74, 24.51], [-1.5, 7.55, 22.57], [-3.92, 8.31, 20.51], [2.64, 8.47, 33.31], [0.29, 9.37, 31.92], [0.93, 6.52, 29.79], [2.77, 8.25, 28.12], [0.43, 9.1, 26.32], [0.83, 6.65, 24.48], [2.72, 8.23, 22.4], [0.34, 9.22, 20.7], [1.24, 4.26, 33.31], [-1.11, 5.15, 31.92], [-0.47, 2.3, 29.79], [1.37, 4.04, 28.12], [-0.97, 4.88, 26.32], [-0.51, 2.4, 24.51], [1.39, 4.1, 22.63], [-0.89, 5.14, 20.82], [-2.96, 3.42, 33.31], [-5.31, 4.31, 31.92], [5.13, 7.36, 29.79], [-2.83, 3.19, 28.12], [-5.17, 4.04, 26.32], [5.07, 7.44, 24.41], [-2.74, 3.3, 22.37], [-5.25, 4.24, 21.27], [5.44, 5.1, 33.31], [3.09, 5.99, 31.92], [3.73, 3.15, 29.79], [5.57, 4.88, 28.12], [3.23, 5.72, 26.32], [3.66, 3.3, 24.58], [5.48, 4.86, 22.51], [3.27, 5.79, 20.62], [-5.76, 6.79, 33.31], [1.69, 1.78, 31.92], [-7.47, 4.83, 29.79], [-5.63, 6.57, 28.12], [1.83, 1.51, 26.32], [-7.54, 4.9, 24.5], [-5.6, 6.69, 22.74], [1.81, 1.55, 21.31], [9.64, 5.94, 33.31], [7.29, 6.84, 31.92], [-1.87, 9.89, 29.79], [-0.03, 11.62, 28.12], [7.43, 6.57, 26.32], [-1.99, 9.96, 24.5], [-0.15, 11.67, 22.59], [7.25, 6.51, 20.82]], "relaxed_positions_A": [[2.02, 7.29, 7.01], [1.27, 10.41, 7.02], [0.0, 5.91, 8.24], [-2.24, 7.46, 8.93], [-4.28, 4.35, 8.93], [1.18, 7.48, 10.2], [2.09, 10.23, 10.19], [-3.27, 5.9, 11.21], [-1.07, 7.45, 12.28], [-5.46, 4.36, 12.28], [2.2, 7.45, 13.38], [1.07, 10.26, 13.38], [0.04, 5.91, 14.48], [-2.12, 7.47, 15.42], [-4.43, 4.26, 15.36], [1.01, 7.36, 16.84], [2.18, 10.2, 16.73], [-3.3, 5.86, 17.39], [-1.33, 7.33, 18.65], [-5.32, 4.42, 18.52], [-4.52, 7.29, 7.01], [4.53, 4.51, 7.02], [-6.53, 5.91, 8.24], [1.02, 1.56, 8.93], [-1.02, 10.26, 8.93], [-5.36, 7.48, 10.2], [5.36, 4.33, 10.19], [-0.0, 0.0, 11.21], [2.2, 1.55, 12.28], [-2.2, 10.26, 12.28], [-4.33, 7.45, 13.38], [4.33, 4.36, 13.38], [-6.54, 5.91, 14.52], [1.12, 1.63, 15.38], [-1.16, 10.22, 15.41], [-5.47, 7.52, 16.77], [5.54, 4.45, 16.9], [-0.0, -0.0, 17.4], [1.98, 1.49, 18.52], [-1.91, 10.32, 18.73], [-1.25, 1.39, 7.01], [-2.0, 4.51, 7.02], [6.54, 5.91, 8.24], [4.29, 7.46, 8.93], [2.25, 4.35, 8.93], [-2.09, 1.58, 10.2], [-1.17, 4.33, 10.19], [3.27, 5.9, 11.21], [5.46, 7.45, 12.28], [1.07, 4.36, 12.28], [-1.07, 1.55, 13.38], [-2.2, 4.36, 13.38], [6.49, 5.9, 14.5], [4.33, 7.41, 15.52], [2.19, 4.38, 15.5], [-2.25, 1.52, 16.71], [-1.09, 4.32, 16.61], [3.24, 5.88, 17.74], [5.36, 7.5, 18.71], [1.06, 4.31, 18.63], [-1.54, 7.63, 33.29], [-3.89, 8.52, 31.91], [-3.25, 5.67, 29.78], [-1.42, 7.41, 28.11], [-3.75, 8.25, 26.31], [-3.21, 5.78, 24.48], [-1.48, 7.53, 22.48], [-3.96, 8.35, 20.46], [2.66, 8.47, 33.29], [0.31, 9.36, 31.91], [0.95, 6.52, 29.78], [2.78, 8.25, 28.11], [0.45, 9.09, 26.31], [0.81, 6.67, 24.48], [2.72, 8.22, 22.5], [0.5, 9.2, 20.57], [1.26, 4.26, 33.29], [-1.09, 5.15, 31.91], [-0.45, 2.3, 29.78], [1.38, 4.04, 28.11], [-0.95, 4.88, 26.31], [-0.5, 2.4, 24.5], [1.39, 4.13, 22.63], [-0.9, 5.11, 20.82], [-2.94, 3.41, 33.29], [-5.29, 4.3, 31.91], [5.15, 7.36, 29.78], [-2.82, 3.19, 28.11], [-5.15, 4.04, 26.31], [5.11, 7.43, 24.4], [-2.75, 3.29, 22.43], [-5.26, 4.21, 21.3], [5.46, 5.1, 33.29], [3.11, 5.99, 31.91], [3.75, 3.14, 29.78], [5.58, 4.88, 28.11], [3.25, 5.72, 26.31], [3.68, 3.32, 24.56], [5.5, 4.89, 22.52], [3.29, 5.81, 20.63], [-5.74, 6.79, 33.29], [1.71, 1.78, 31.91], [-7.45, 4.83, 29.78], [-5.62, 6.56, 28.11], [1.85, 1.51, 26.31], [-7.53, 4.9, 24.5], [-5.58, 6.69, 22.76], [1.85, 1.58, 21.31], [9.66, 5.94, 33.29], [7.31, 6.83, 31.91], [-1.85, 9.89, 29.78], [-0.02, 11.62, 28.11], [7.45, 6.56, 26.31], [-1.96, 9.95, 24.46], [-0.1, 11.64, 22.5], [7.28, 6.52, 20.81]], "largest_force_eV_per_A": 0.049}, "run_times": ["structure search with the learned potential PET-MAD and D3 (116 atoms): 137 s on 16 vCPUs (Intel Xeon).", "r²SCAN+rVV10 relaxation of a slab in our DFT code, 5 runs (56 to 116 atoms): 91 to 413 s each on 16 vCPUs (AMD EPYC, Intel Xeon).", "r²SCAN+rVV10 single point of a slab in our DFT code, 2 runs (116 atoms): 207 to 328 s each on 60 vCPUs (AMD EPYC, Intel Xeon).", "r²SCAN+rVV10 single point of a slab in our DFT code, 3 runs (56 to 60 atoms): 133 to 300 s each on 16 vCPUs (AMD EPYC, Intel Xeon)."]}